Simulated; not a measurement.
{"formula": "Y2Ru5GeB2", "space_group": "P4/mbm", "property": "electric field gradients and quadrupole couplings", "method": {"name": "r²SCAN", "program": "dft", "known_error": "In our tests on 74 crystals, 83 quadrupole couplings of various elements lay typically 10% from the measured ones, and within 25% four times in five, though small ones can be far off."}, "notes": ["The gradients are for atoms at rest. Vzz is the tensor's principal value of largest size. A coupling is the size of eQVzz/h, for the isotope's tabulated quadrupole moment Q (Stone, IAEA, INDC(NDS)-0833, 2021). A site's number counts its element's sites in the structure's order."], "caution": "Some of these results are doubtful; see the notes after them.", "structure": {"cell": {"a": 9.51, "c": 3.083}, "sites": [["Y", "4g", 0.1758, 0.6758, 0], ["Ru", "2c", 0, 0.5, 0.5], ["Ru", "8j", 0.0687, 0.2156, 0.5], ["Ge", "2a", 0, 0, 0], ["B", "4g", 0.3776, 0.8776, 0]], "relaxed_in": "r²SCAN", "starting_structure": "a calculated one from the Alexandria database"}, "values": {"sites": {"Y": {"Vzz_1e21_V_per_m2": 11.5, "asymmetry": 0.74}, "Ru1": {"Vzz_1e21_V_per_m2": 7.98, "asymmetry": 0.67, "isotope": "101Ru", "quadrupole_coupling_size_MHz": 88.8, "highest_NQR_line_MHz": 24.8}, "Ru2": {"Vzz_1e21_V_per_m2": -2.25, "asymmetry": 0.72, "isotope": "101Ru", "quadrupole_coupling_size_MHz": 25.1, "highest_NQR_line_MHz": 6.94}, "Ge": {"Vzz_1e21_V_per_m2": 8.27, "asymmetry": 0.0, "isotope": "73Ge", "quadrupole_coupling_size_MHz": 39.2, "highest_NQR_line_MHz": 6.53}, "B": {"Vzz_1e21_V_per_m2": -0.07, "asymmetry": 0.55, "Vzz_axis": "at right angles to c", "isotope": "11B", "quadrupole_coupling_size_MHz": 0.072, "highest_NQR_line_MHz": 0.038}}}, "ground_state": {"method": "r²SCAN", "program": "dft", "energy_above_hull_meV_per_atom": 42, "magnetic_order": "none"}, "notes_on_the_results": {"notes": ["By Löwdin's projections, B's p orbital along the axis of Vzz holds 0.86 electrons, and the two across it 0.84 each on average. These counts move charge from anions to cations, so they compare only between sites with like neighbours, and to about 0.03 electron. In our tests an imbalance of under 0.2 electron followed the gradient poorly.", "At Y, Ru1, Ru2 and Ge, a coarser mesh of k-points may change the gradient by up to a quarter, or by 0.04 × 10²¹ V/m² where it is small."]}, "run_times": {"this_property": ["r²SCAN single point with electric field gradients, 2 runs (20 atoms): 12 s (650 k-points) and 19 s (324 k-points) on 16 vCPUs.", "r²SCAN single point (20 atoms, 324 k-points): 15 s on 16 vCPUs (AMD EPYC).", "Together these used 12 vCPU-minutes."]}}